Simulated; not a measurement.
{"formula": "AgPd2Te4", "space_group": "Fd-3m", "property": "optical response and colour of a metal", "method": {"name": "r²SCAN+rVV10", "program": "dft", "known_error": "In our tests on 21 metals, its reflectance near 633 nm missed the measured one by 4 percentage points in the median, but by 19 to 28 in copper, TiN and AuAl₂, and in an earlier test by 38 in VN."}, "notes": ["The spectrum is that of independent particles, without local fields or spin–orbit coupling. The free electrons' damping isn't calculated, but taken as 0.1 eV. The transitions between bands are smeared by 0.1 eV, and their lifetimes, which would smooth peaks and dips, are left out.", "A reflectance is a flat surface's at normal incidence, and the colour is that of its mirror reflection in daylight. They and ε are means over polarisations. The film is free-standing and has that mean ε, and the sunlight is AM1.5G. The sphere is far smaller than the wavelength, and a value for a range is a mean over photon energy. The dip is the lowest clear local minimum from 390 to 750 nm, and its place is only rough.", "The lowest plasmon is taken as the first energy at which ε₁ rises through zero with an ε₂ under 2, or under 5 if that zero is sharp. The strongest peak of energy loss can lie far higher. Over 8 eV ε₁ often grazes zero, so the plasmon can be many eV wide, and another zero could have counted. Its energy hasn't been tested against measurement."], "values": {"unscreened_plasma_energy_of_free_electrons_eV": 2.87, "lowest_plasmon_eV": 8.07, "interband_onset_eV": null, "reflectance_percent": {"450 nm": 53, "550 nm": 53, "633 nm": 50, "650 nm": 51}, "permittivity_at_633_nm": {"ε1": -1.5, "ε2": 14}, "dip_in_reflectance": {"wavelength_nm": 610, "reflectance_percent": 49}, "interband_ε2": {"0.5 eV": 57, "0.75 eV": 38, "1 eV": 27, "1.25 eV": 23, "1.5 eV": 25, "2 eV": 14, "3 eV": 7.9, "5 eV": 4.6}, "plasmonic_quality_−ε1/ε2_at_633_nm": 0.11, "colour_CIELAB": {"L*": 77, "a*": -2, "b*": -1, "C*": 2}, "sunlight_absorbed_by_an_opaque_piece_percent": 43, "daylight_through_a_10_nm_film_percent": 30, "absorption_of_a_small_sphere_in_water_um2_per_um3": {"400 to 700 nm": 23, "700 to 1350 nm": 6.3}, "mean_interband_ε2_from_800_to_2500_nm": 32}, "structure": {"origin_choice": 2, "cell": {"a": 11.402}, "sites": [["Ag", "8a", 0.125, 0.125, 0.125], ["Pd", "16d", 0.5, 0.5, 0.5], ["Te", "32e", 0.2633, 0.2633, 0.2633]], "relaxed_in": "r²SCAN+rVV10", "starting_structure": "a calculated one from the Alexandria database"}, "ground_state": {"method": "r²SCAN+rVV10", "program": "dft", "energy_above_hull_meV_per_atom": 72, "magnetic_order": "none"}, "notes_on_the_results": {"notes": ["The mean ε₁ first rises through zero at 1.20 eV, but with an ε₂ of 23 that is too damped to count as a plasmon. The lowest zero that is sharp, or has little loss, is the plasmon at 8.07 eV.", "Up to 8 eV, the mean ε₂ of the transitions between bands has a local peak of 7.6 at 5.6 eV. It is already over 1 at 0.3 eV, the lowest energy that is looked at, so no onset is given. A clear window, in which it stays under 1 just above the plasmon, is looked for only where the plasmon lies under 5 eV.", "Between 0.5 and 5 eV, a small sphere of it in water absorbs with its most prominent peak at 3.52 eV, where its cross-section for each volume is 90 μm² per μm³ and ε is −2.2 + 3.7i. The sphere's plasmon needs ε₁ near −3.5 and a small ε₂."]}, "run_times": {"this_property": ["r²SCAN+rVV10 single point with independent-particle optics (14 atoms, 6×6×6 k-mesh, 244 bands, k·p interpolation between the k-points): 1.9 min on 4 vCPUs (Intel Xeon)."]}}